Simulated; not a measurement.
{"formula": "K3Nb(O2)4", "space_group": "I-42m", "property": "lattice thermal conductivity", "of": {"temperature_K": 300}, "method": {"name": "the phonons' Boltzmann equation by relaxation times, with three-phonon and isotope scattering, and wave-like tunnelling between branches, on forces from r²SCAN", "program": "The DFT code and phono3py 4.13, with our own scripts for the force constants", "known_error": "In our tests near 300 K, some in PBEsol, crystals that were too anharmonic for this method or had imaginary modes came out at 0.3 to 4 times the measured value."}, "notes": ["The crystal is taken as perfectly ordered, and any mixing of its elements on one kind of site, as in a solid solution, would usually lower the conductivity, and greatly if their masses differ widely.", "An element's sites are numbered in the order in which the structure lists them.", "Wavevectors q are in the reciprocal axes of the conventional cell.", "The remaining notes are on the crystal's structure and ground state.", "In a wide-gap oxide of Ti, V, Nb, Ta, Mo or W, the gap in r²SCAN is typically 0 to 15% below the measured edge of absorption, by our tests."], "caution": "Some of these results are doubtful; see the notes after them.", "structure": {"cell": {"a": 6.814, "c": 7.749}, "sites": [["K", "2a", 0, 0, 0], ["K", "4d", 0, 0.5, 0.25], ["Nb", "2b", 0, 0, 0.5], ["O", "8i", 0.1402, 0.1402, 0.309], ["O", "8i", 0.2127, 0.2127, 0.478]], "relaxed_in": "r²SCAN", "starting_structure": "a calculated one from the Materials Project"}, "values": {"conductivity_W_per_m_K": null}, "ground_state": {"method": "r²SCAN", "program": "dft", "energy_above_hull_meV_per_atom": 95, "magnetic_order": "none"}, "notes_on_the_results": {"notes": ["The conductivity isn't settled, since the fitted force constants give imaginary phonons, among them one of 13i cm⁻¹ at the zone-boundary point q = (0, 0, 1) (in the Brillouin zone of I-42m), moving the atoms mostly along c, with 86% of its kinetic energy on K (86% on K2) and 14% on O (11% on O2), so the crystal may be unstable at 0 K in this method, though the error from the fit or the k-points can be as large in a soft mode.", "With the imaginary modes simply left out, phono3py gives 1.00 W/(m K) at 300 K, as a mean over directions, with principal values from 0.90 to 1.0. That is by relaxation times and tunnelling, and without four-phonon scattering. It may be far off, and counts as no value. In our test in DFT, five real crystals with modes of up to 110i cm⁻¹ came out at 0.3 to 1.9 times their measured conductivities.", "Its harmonic spectrum, by frozen waves, leaves it unsettled whether any mode is imaginary. The lowest came out at 7i cm⁻¹ at the zone-boundary point q = (0, 0, 1)."]}, "run_times": {"this_property": ["Drawing of randomly displaced supercells: 2 s on 4 vCPUs (AMD EPYC).", "r²SCAN single point, 114 runs: from 5 s (36 atoms, 2×2×2 k-mesh) to 50 s (60 atoms, 2×2×2 k-mesh) on 4 vCPUs, summing to 32 min.", "r²SCAN single point, 8 runs (2×2×2 k-mesh): from 7 s to 16 s (both of those: 60 atoms) on 16 vCPUs, summing to 79 s.", "r²SCAN DFPT permittivity and Born charges with their ground state (12 atoms, 75 k-points, further k-points of its own for the field's response): 13 s on 16 vCPUs (AMD EPYC).", "phono3py, harmonic phonons, after a fit of force constants to given forces (12 atoms, 686 q-points): 75 s on 16 vCPUs (AMD EPYC).", "phono3py, phonon Boltzmann transport by relaxation times with three-phonon scattering, after a fit of force constants to given forces (12 atoms, 686 q-points): 2.3 min on 16 vCPUs (AMD EPYC).", "Together these used 3.5 vCPU-hours."]}}